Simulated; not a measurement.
{"formula": "RbPuIrO6", "space_group": "C2/m", "property": "band gap", "method": {"name": "HSE06, without phonons or spin–orbit coupling", "program": "dft", "known_error": "In our tests HSE06 left no gap in two magnets that are measured to have one of about 1 eV or more."}, "notes": ["The calculation keeps the crystal's symmetry, so it could miss a gap that needs orbitals or charges to order, or atoms to pair.", "Spin–orbit coupling, which is left out, can open a gap in a partly filled 4d or 5d shell.", "The remaining notes are on the crystal's structure and ground state.", "A partly filled 5f shell has several states in r²SCAN, and a calculation can end in one that is up to 0.1 eV per atom above the lowest, with another gap and another ranking of the magnetic orders. An order of the 5f electrons can distort a crystal far more here than it really does: in our tests it strained a cubic one by 3.5%.", "r²SCAN puts the filled 5f levels of plutonium too high and the empty ones too low, which can close a gap, and then makes its magnetic order unreliable.", "Without a U, r²SCAN can turn an insulating oxide or halide with moments into a metal.", "The magnetic orders were compared without spin–orbit coupling, which is strong on Ir, and can change which is lowest.", "r²SCAN can give a metal moments that are too large, or that the real one lacks, and can choose the wrong order."], "caution": "The crystal's structure or ground state is in some doubt; see the notes after the results.", "structure": {"cell": {"a": 12.96, "b": 7.157, "c": 7.782, "beta": 126.29}, "sites": [["Rb", "4i", 0.3945, 0, 0.6408], ["Pu", "2a", 0, 0, 0], ["Pu", "2c", 0, 0, 0.5], ["Ir", "4e", 0.25, 0.25, 0], ["O", "4i", 0.0768, 0, 0.3445], ["O", "4i", 0.3043, 0, 0.0494], ["O", "8j", 0.1219, 0.2017, 0.0543], ["O", "8j", 0.1239, 0.2056, 0.6933]], "relaxed_in": "r²SCAN", "starting_structure": "a calculated one from the Alexandria database"}, "values": {"band_gap_eV": 0.0}, "ground_state": {"method": "r²SCAN", "program": "dft", "energy_above_hull_meV_per_atom": 72, "band_gap_eV": 0.0, "band_gap_with_spin_orbit_eV": 0.0, "magnetic_order": "ferrimagnetic"}, "notes_on_the_results": {"notes": ["The valence and conduction bands overlap, by at least 0.14 eV.", "It isn't counted as a half-metal in HSE06: the minority spin has a gap of 0.10 eV, but the Fermi level lies at or beyond its lower edge.", "The remaining notes are on the crystal's structure and ground state.", "The crystal's relaxation began in space group Imma with 18 atoms in the primitive cell, and didn't keep that symmetry.", "The ground state's moments on plutonium are the spins alone, without the orbital moments that spin–orbit coupling brings. The real moments on plutonium, and their order, may be quite different, or they may vanish.", "Relaxing the crystal in its magnetic order failed or led to another order, so its structure is not its own minimum.", "Spin–orbit coupling takes the ground state's density of states at the Fermi level from 0.17 to 0.13 per eV per atom."]}, "run_times": {"this_property": ["HSE06 single point with band energies (18 atoms, 60 k-points, bands at 10 k-points, spin-polarised): 25 min on 16 vCPUs (Intel Xeon).", "HSE06 single point with band energies, 3 runs (18 atoms, 60 k-points, bands at 10 k-points, spin-polarised): 13 to 17 min each on 32 vCPUs (Intel Xeon), summing to 46 min.", "PBEsol+U single point, 9 runs (18 atoms, 2×2×2 k-mesh, spin-polarised): 18 s to 6.2 min each on 4 vCPUs (Intel Xeon), summing to 28 min.", "PBEsol+U search for the lowest filling of the orbitals (18 atoms, 2×2×2 k-mesh, spin-polarised, light settings): 4.1 min on 4 vCPUs (Intel Xeon).", "Together these used 33 vCPU-hours."]}}